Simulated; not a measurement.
{"formula": "C18H17N3", "space_group": "P-1", "property": "band gap", "method": {"name": "HSE06, without phonons or spin–orbit coupling, but for the values that name the coupling", "program": "dft", "known_error": ""}, "notes": ["Coordinates of k are in the reciprocal axes of the conventional cell."], "values": {"band_gap_eV": 2.31, "gap_type": "indirect, but nearly direct", "valence_top_at": "zone-boundary point k = (0.5, 0.5, 0.5)", "conduction_bottom_at": "zone-boundary point k = (0.5, 0, 0)", "least_direct_gap_eV": 2.33, "least_direct_gap_at": "zone-boundary point k = (0.5, 0.5, 0.5)", "band_gap_with_spin_orbit_eV": 2.31}, "structure": {"cell": {"a": 8.429, "b": 9.398, "c": 9.498, "alpha": 90.21, "beta": 70.42, "gamma": 87.38}, "sites": [["C", "2i", 0.0055, 0.097, 0.1475], ["C", "2i", 0.0272, 0.0046, 0.7475], ["C", "2i", 0.0437, 0.8084, 0.3964], ["C", "2i", 0.0627, 0.3621, 0.3417], ["C", "2i", 0.0765, 0.6958, 0.9763], ["C", "2i", 0.0969, 0.9022, 0.2817], ["C", "2i", 0.1021, 0.6218, 0.553], ["C", "2i", 0.1225, 0.8031, 0.8704], ["C", "2i", 0.1551, 0.7057, 0.4276], ["C", "2i", 0.1989, 0.596, 0.9857], ["C", "2i", 0.2064, 0.5114, 0.5818], ["C", "2i", 0.2801, 0.9085, 0.1904], ["C", "2i", 0.3293, 0.6862, 0.3177], ["C", "2i", 0.3633, 0.607, 0.8902], ["C", "2i", 0.3984, 0.7182, 0.7892], ["C", "2i", 0.4011, 0.8297, 0.2573], ["C", "2i", 0.4232, 0.9176, 0.3844], ["C", "2i", 0.4265, 0.1957, 0.8631], ["H", "2i", 0.0534, 0.3086, 0.9508], ["H", "2i", 0.0889, 0.1883, 0.5356], ["H", "2i", 0.1334, 0.1123, 0.0751], ["H", "2i", 0.1578, 0.0162, 0.6791], ["H", "2i", 0.167, 0.5112, 0.0658], ["H", "2i", 0.2981, 0.8642, 0.0786], ["H", "2i", 0.3129, 0.0202, 0.1739], ["H", "2i", 0.3027, 0.9455, 0.4708], ["H", "2i", 0.3209, 0.6202, 0.2251], ["H", "2i", 0.3406, 0.2532, 0.8164], ["H", "2i", 0.3745, 0.0928, 0.9019], ["H", "2i", 0.414, 0.6286, 0.3657], ["H", "2i", 0.4333, 0.2563, 0.9593], ["H", "2i", 0.4634, 0.5317, 0.8921], ["H", "2i", 0.4866, 1.015, 0.3418], ["H", "2i", 0.5007, 0.8566, 0.4371], ["H", "2i", 0.4737, 0.2711, 0.2865], ["N", "2i", 0.1973, 0.3504, 0.2542], ["N", "2i", 0.2827, 0.814, 0.7786], ["N", "2i", 0.2876, 0.4179, 0.6061]], "relaxed_in": "r²SCAN+rVV10", "starting_structure": "a measured one from the Crystallography Open Database"}, "ground_state": {"method": "r²SCAN+rVV10", "program": "dft", "energy_above_hull_meV_per_atom": 211, "band_gap_eV": 1.77, "magnetic_order": "none"}, "notes_on_the_results": {"notes": ["Spin–orbit coupling doesn't change the gap in r²SCAN on this structure, and so is taken not to change HSE06's."]}, "run_times": {"this_property": ["HSE06 single point with band energies (76 atoms, 12 k-points, bands at 6 k-points): 65 s on 32 vCPUs (Intel Xeon).", "r²SCAN single point, 2 runs (76 atoms): 24 s (3×3×3 k-mesh) and 46 s (64 k-points) on 16 vCPUs (Intel Xeon).", "r²SCAN single point with band energies, 2 runs (76 atoms, 3×3×3 k-mesh): 19 s (bands at 14 k-points) and 66 s (bands at 68 k-points) on 16 vCPUs (Intel Xeon).", "r²SCAN+SOC single point with band energies (76 atoms, 3×3×3 k-mesh, with a search for the band edges over many further k-points): 44 s on 16 vCPUs (Intel Xeon).", "Together these used 88 vCPU-minutes.", "Of these, the runs added for a study of the band edges with spin–orbit coupling (methods run: r²SCAN, r²SCAN+SOC) used 53 vCPU-minutes.", "A calculation may also rest on runs that weren't added for it."]}}